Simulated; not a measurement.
{"series": "Reduction of M(IV) with only water's ligands, at a net charge of −1, to M(II), with a proton for each electron", "what_changes": "the element M", "about": "These values are gathered from the members' own records, and the series may have further members that aren't given here. A pair of members is compared in the methods that have both. The methods disagree on it if two put it in opposite orders, each by more than any stated margin, and it's otherwise too close to tell if one is within that margin. Signs are counted likewise. A percentage is null where the mean size is within the margin. Agreement between methods doesn't show that they're right.", "quantities": [{"quantity": "standard potential against the hydrogen electrode, in V, with 12 outer waters", "methods_and_checks": ["Single points in def2-TZVPD and SMD water, with any CCSD(T) in a local approximation (DLPNO) and near its basis limit, on B3LYP-D4's structures and vibrations of the lowest forms that a learned potential proposed, at 25 °C. Any CCSD(T) has ωB97M-V's outer waters. All methods share their arrangements, which scatter by about 6 kJ/mol a solute, so small differences between members may be chance. Against 76 potentials that were measured, or follow from measured constants, ωB97M-V's values with 12 outer waters were 0.20 V off on average (34% of their mean size), with a mean error of +0.12. The other methods' average misses were: PBE0-D3(BJ) 0.19, r²SCAN-D4 0.31, CCSD(T) 0.08 (on 12). Between like-charged cases that differ only in the ion or the ligand, the 104 changes were off by 35% of their measured mean size, and 96% of the 83 of 0.2 V or more had the right sign. Within one oxidation state, the 46 changes were off by 14% of their measured mean size, and 100% of the 35 of 0.2 V or more had the right sign. The check of ωB97M-V, whose marks were 0.3 V, 50% and 85%, was passed."], "members": [{"member": "Ge", "note": "[Ge(OH)₅]⁻ + 2 H⁺ + 2 e⁻ ⇌ [Ge(OH)₃]⁻ + 2 H₂O.", "ωB97M-V": -0.27, "PBE0-D3(BJ)": -0.19, "r²SCAN-D4": -0.34, "CCSD(T)": -0.21}, {"member": "Pd", "note": "[Pd(OH)₅(H₂O)]⁻ + 2 H⁺ + 2 e⁻ ⇌ [Pd(OH)₃(H₂O)]⁻ + 2 H₂O.", "ωB97M-V": 1.5, "PBE0-D3(BJ)": 1.45, "r²SCAN-D4": 1.0, "CCSD(T)": 1.43}, {"member": "Sn", "note": "[Sn(OH)₅(H₂O)]⁻ + 2 H⁺ + 2 e⁻ ⇌ [Sn(OH)₃]⁻ + 3 H₂O.", "ωB97M-V": 0.02, "PBE0-D3(BJ)": 0.18, "r²SCAN-D4": 0.0, "CCSD(T)": 0.02}, {"member": "Pt", "note": "[Pt(OH)₅(H₂O)]⁻ + 2 H⁺ + 2 e⁻ ⇌ [Pt(OH)₃(H₂O)]⁻ + 2 H₂O.", "ωB97M-V": 0.84, "PBE0-D3(BJ)": 0.84, "r²SCAN-D4": 0.57, "CCSD(T)": 0.82}], "agreement": {"margin": 0.05, "all methods": {"on_each_member's_sign": {"agree": 3, "disagree": 0, "too_close_to_tell": 1}, "on_each_pair's_order": {"agree": 6, "disagree": 0}}, "PBE0-D3(BJ) against ωB97M-V": {"on_each_member's_sign": {"agree": 3, "disagree": 0, "too_close_to_tell": 1}, "on_each_pair's_order": {"agree": 6, "disagree": 0}, "mean_difference": 0.0475, "mean_absolute_difference_as_percent_of_the_mean_size": 11.0, "mean_absolute_difference_in_changes_between_members_as_percent_of_their_mean_size": 11.6}, "r²SCAN-D4 against ωB97M-V": {"on_each_member's_sign": {"agree": 3, "disagree": 0, "too_close_to_tell": 1}, "on_each_pair's_order": {"agree": 6, "disagree": 0}, "mean_difference": -0.215, "mean_absolute_difference_as_percent_of_the_mean_size": 32.7, "mean_absolute_difference_in_changes_between_members_as_percent_of_their_mean_size": 26.8}, "CCSD(T) against ωB97M-V": {"on_each_member's_sign": {"agree": 3, "disagree": 0, "too_close_to_tell": 1}, "on_each_pair's_order": {"agree": 6, "disagree": 0}, "mean_difference": -0.0075, "mean_absolute_difference_as_percent_of_the_mean_size": 5.7, "mean_absolute_difference_in_changes_between_members_as_percent_of_their_mean_size": 6.7}}}, {"quantity": "standard potential against the hydrogen electrode, in V, with no outer waters", "methods_and_checks": ["Single points in def2-TZVPD and SMD water, with any CCSD(T) in a local approximation (DLPNO) and near its basis limit, on B3LYP-D4's structures and vibrations of the lowest forms that a learned potential proposed, at 25 °C. Each species' form was chosen by ωB97M-V, allowing for outer waters, and so needn't be its lowest without them, or in another method. Against 76 potentials that were measured, or follow from measured constants, ωB97M-V's values with no outer waters were 0.47 V off on average (83% of their mean size), with a mean error of +0.43. The other methods' average misses were: PBE0-D3(BJ) 0.36, r²SCAN-D4 0.27, LC-ωPBE-D3(BJ) 0.44, CCSD(T) 0.29 (on 12). Between like-charged cases that differ only in the ion or the ligand, the 104 changes were off by 29% of their measured mean size, and 99% of the 83 of 0.2 V or more had the right sign. Within one oxidation state, the 46 changes were off by 18% of their measured mean size, and 100% of the 35 of 0.2 V or more had the right sign. The check of ωB97M-V, whose marks were 0.3 V, 50% and 85%, was missed."], "members": [{"member": "Ge", "note": "[Ge(OH)₅]⁻ + 2 H⁺ + 2 e⁻ ⇌ [Ge(OH)₃]⁻ + 2 H₂O.", "ωB97M-V": -0.14, "PBE0-D3(BJ)": -0.11, "r²SCAN-D4": -0.24, "LC-ωPBE-D3(BJ)": -0.21, "CCSD(T)": -0.07}, {"member": "Pd", "note": "[Pd(OH)₅(H₂O)]⁻ + 2 H⁺ + 2 e⁻ ⇌ [Pd(OH)₃(H₂O)]⁻ + 2 H₂O.", "ωB97M-V": 1.54, "PBE0-D3(BJ)": 1.43, "r²SCAN-D4": 1.0, "LC-ωPBE-D3(BJ)": 1.59, "CCSD(T)": 1.46}, {"member": "Sn", "note": "[Sn(OH)₅(H₂O)]⁻ + 2 H⁺ + 2 e⁻ ⇌ [Sn(OH)₃]⁻ + 3 H₂O.", "ωB97M-V": 0.25, "PBE0-D3(BJ)": 0.33, "r²SCAN-D4": 0.16, "LC-ωPBE-D3(BJ)": 0.18, "CCSD(T)": 0.24}, {"member": "Pt", "note": "[Pt(OH)₅(H₂O)]⁻ + 2 H⁺ + 2 e⁻ ⇌ [Pt(OH)₃(H₂O)]⁻ + 2 H₂O.", "ωB97M-V": 0.93, "PBE0-D3(BJ)": 0.9, "r²SCAN-D4": 0.64, "LC-ωPBE-D3(BJ)": 0.91, "CCSD(T)": 0.91}], "agreement": {"margin": 0.05, "all methods": {"on_each_member's_sign": {"agree": 4, "disagree": 0}, "on_each_pair's_order": {"agree": 6, "disagree": 0}}, "PBE0-D3(BJ) against ωB97M-V": {"on_each_member's_sign": {"agree": 4, "disagree": 0}, "on_each_pair's_order": {"agree": 6, "disagree": 0}, "mean_difference": -0.0075, "mean_absolute_difference_as_percent_of_the_mean_size": 8.7, "mean_absolute_difference_in_changes_between_members_as_percent_of_their_mean_size": 11.0}, "r²SCAN-D4 against ωB97M-V": {"on_each_member's_sign": {"agree": 4, "disagree": 0}, "on_each_pair's_order": {"agree": 6, "disagree": 0}, "mean_difference": -0.255, "mean_absolute_difference_as_percent_of_the_mean_size": 35.7, "mean_absolute_difference_in_changes_between_members_as_percent_of_their_mean_size": 26.9}, "LC-ωPBE-D3(BJ) against ωB97M-V": {"on_each_member's_sign": {"agree": 4, "disagree": 0}, "on_each_pair's_order": {"agree": 6, "disagree": 0}, "mean_difference": -0.0275, "mean_absolute_difference_as_percent_of_the_mean_size": 7.3, "mean_absolute_difference_in_changes_between_members_as_percent_of_their_mean_size": 7.2}, "CCSD(T) against ωB97M-V": {"on_each_member's_sign": {"agree": 4, "disagree": 0}, "on_each_pair's_order": {"agree": 6, "disagree": 0}, "mean_difference": -0.01, "mean_absolute_difference_as_percent_of_the_mean_size": 6.3, "mean_absolute_difference_in_changes_between_members_as_percent_of_their_mean_size": 8.0}}}]}